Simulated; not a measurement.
{"formula": "MgRuB2", "space_group": "Pnma", "property": "optical response and colour of a metal", "method": {"name": "r²SCAN", "program": "dft", "known_error": "In our tests on 21 metals, its reflectance near 633 nm missed the measured one by 4 percentage points in the median, but by 19 to 28 in copper, TiN and AuAl₂, and in an earlier test by 38 in VN."}, "notes": ["The spectrum is that of independent particles, without local fields or spin–orbit coupling. The free electrons' damping isn't calculated, but taken as 0.1 eV. The transitions between bands are smeared by 0.1 eV, and their lifetimes, which would smooth peaks and dips, are left out.", "A reflectance is a flat surface's at normal incidence, and the colour is that of its mirror reflection in daylight. They and ε are means over polarisations. The film is free-standing and has that mean ε, and the sunlight is AM1.5G. The sphere is far smaller than the wavelength, and a value for a range is a mean over photon energy.", "The lowest plasmon is taken as the first energy at which ε₁ rises through zero with an ε₂ under 2, or under 5 if that zero is sharp. The strongest peak of energy loss can lie far higher. Over 8 eV ε₁ often grazes zero, so the plasmon can be many eV wide, and another zero could have counted. Its energy hasn't been tested against measurement."], "values": {"unscreened_plasma_energy_of_free_electrons_eV": 2.45, "least_unscreened_plasma_energy_over_polarisations_eV": 1.55, "polarisation_of_plasmon_and_onset": "along c", "lowest_plasmon_eV": 20.98, "interband_onset_eV": null, "reflectance_percent": {"450 nm": 51, "550 nm": 50, "633 nm": 49, "650 nm": 50}, "permittivity_at_633_nm": {"ε1": 2.6, "ε2": 15}, "interband_ε2": {"0.5 eV": 58, "0.75 eV": 55, "1 eV": 45, "1.25 eV": 39, "1.5 eV": 22, "2 eV": 15, "3 eV": 11, "5 eV": 8.4}, "colour_CIELAB": {"L*": 76, "a*": -2, "b*": -1, "C*": 2}, "sunlight_absorbed_by_an_opaque_piece_percent": 45, "daylight_through_a_10_nm_film_percent": 26, "width_of_hyperbolic_range_eV": 0.0, "absorption_of_a_small_sphere_in_water_um2_per_um3": {"400 to 700 nm": 16, "700 to 1350 nm": 4.9}, "mean_interband_ε2_from_800_to_2500_nm": 43}, "structure": {"cell": {"a": 5.584, "b": 5.037, "c": 6.187}, "sites": [["Mg", "4c", 0.0016, 0.25, 0.1562], ["Ru", "4c", 0.1747, 0.25, 0.6858], ["B", "8d", 0.1421, 0.5772, 0.4731]], "relaxed_in": "r²SCAN", "starting_structure": "a calculated one, made by putting other elements into a structure from the Materials Project or the Crystallography Open Database and relaxing it with the learned potential PET-OMat"}, "ground_state": {"method": "r²SCAN", "program": "dft", "energy_above_hull_meV_per_atom": 69, "magnetic_order": "none"}, "notes_on_the_results": {"notes": ["The free electrons' plasma energy is 2.45 eV (1.6 along a, 2.3 along b and 3.2 along c). The plasmon is given for light polarised along c, where the crystal conducts best. That polarisation's ε₁ first rises through zero at 0.37 eV, but with an ε₂ of 72 that is too damped to count as a plasmon. The lowest zero that is sharp, or has little loss, is the plasmon at 20.98 eV.", "For light polarised along c, the ε₂ of the transitions between bands is already over 1 at 0.3 eV, the lowest energy that is looked at, so no onset is given. A clear window, in which it stays under 1 just above the plasmon, is looked for only where the plasmon lies under 5 eV.", "At 633 nm, by axis, ε is 12 + 12i along a, −0.09 + 20i along b and −3.7 + 14i along c. Depending on the polarisation, it reflects 40% along a, 54% along b and 54% along c, a contrast of 14 points.", "The absorption of a small sphere of it in water has no strong, clear peak between 0.5 and 5 eV, but rises to 56 μm² per μm³ by 5 eV. The sphere's plasmon needs ε₁ near −3.5 and a small ε₂.", "From 5.34 eV to 8 eV, the highest that is looked at, ε₁ is negative for one polarisation and positive for another, and that is the widest of several such stretches. But to count as hyperbolic it has to be larger in size than ε₂ in both, and no such range is 0.05 eV wide. Within that stretch it comes nearest at 7.87 eV, where ε is 1.4 + 5.6i along a, −1.1 + 5.0i along b and −1.2 + 5.1i along c."]}, "run_times": {"this_property": ["r²SCAN single point with independent-particle optics (16 atoms, 360 k-points, 180-point k-mesh for the optics, 144 bands, k·p interpolation between the k-points): 91 s on 4 vCPUs (AMD EPYC)."]}}